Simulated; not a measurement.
{"formula": "BaAg2SnS4", "space_group": "I222", "property": "lattice thermal conductivity", "of": {"temperature_K": 600}, "method": {"name": "the phonons' Boltzmann equation with three-phonon, four-phonon and isotope scattering, and wave-like tunnelling between branches, on forces from r²SCAN", "program": "The DFT code, phono3py 4.13 and FourPhonon 1.3, with our own scripts for the force constants", "known_error": "In our tests near 300 K, some in PBEsol, crystals that were too anharmonic for this method or had imaginary modes came out at 0.3 to 4 times the measured value."}, "notes": ["Wavevectors q are in the reciprocal axes of the conventional cell.", "The values leave out spin–orbit coupling.", "The remaining notes are on the crystal's structure and ground state.", "r²SCAN puts Cu's and Ag's filled d levels too high, so such a compound's gap is typically 0.6 to 1.1 eV too narrow, and can close."], "caution": "Some of these results are doubtful; see the notes after them.", "structure": {"cell": {"a": 6.862, "b": 7.232, "c": 8.188}, "sites": [["Ag", "4i", 0, 0, 0.3134], ["Ba", "2b", 0.5, 0, 0], ["Sn", "2d", 0, 0.5, 0], ["S", "8k", 0.2031, 0.3088, 0.1701]], "relaxed_in": "r²SCAN", "starting_structure": "a measured one from the Crystallography Open Database"}, "values": {"conductivity_W_per_m_K": null}, "ground_state": {"method": "r²SCAN", "program": "dft", "energy_above_hull_meV_per_atom": 0, "magnetic_order": "none"}, "notes_on_the_results": {"notes": ["The conductivity isn't settled, since in displacements as large as thermal motion's at 600 K the cubic forces are 31.0% of the harmonic ones, and we trust force constants of the lattice at rest only up to 30%. The fitted force constants give no imaginary phonon.", "Its phonons' widths are on average 19.9% of their frequencies, counting none as over 100%, where we trust this perturbation theory only up to 8%. Without four-phonon scattering, whose calculated rates are unsure once they are so high, the mean width would be 6.7%. The solution itself came to 0.40 W/(m K), as a mean over directions. That and the figures below may be far off, and count as no values. In our tests, crystals that were too anharmonic mostly came out at 0.4 to 0.9 times their measured conductivities, but CuI at 4 times. The force constants were fitted to the forces in 178 randomly displaced supercells, with Born charges found by perturbation theory with r²SCAN.", "By direction, the solution came to 0.49 W/(m K) along a, 0.32 along b and 0.38 along c.", "The heat capacity is 1.60 MJ/(m³ K). In displacements as large as classical thermal motion's, the cubic forces are 31% of the harmonic ones. The strongest bonds set that figure, which says little of a loosely held atom. Over all the modes, most of which carry little heat, the phonons' widths are on average 19.9% of their frequencies, and would be 6.7% without four-phonon scattering. Four-phonon collisions make 36% of the scattering of those that carry the heat.", "Half of the heat is carried by phonons below 23 cm⁻¹, and nine tenths below 109, in a spectrum that reaches 367 and whose widest gap runs from 273 to 330. Half is carried by free paths of over 9.4 nm, in modes that hold 0.33% of the heat capacity. Half is carried by phonons that are faster than 1.7 km/s, and half by those that live longer than 5.2 ps. These medians follow whichever modes still carry the heat, so more scattering can raise them.", "By frequency, in steps of 25 cm⁻¹ from zero, the shares of the heat are 54, 23, 6, 6, 2, 1, 1, 2 and 2%, with 4% above 225. By branch, counted from the lowest at each wavevector, the first 6 carry 23, 37, 17, 1, 0 and 1%, and the other 18 together 22%.", "These are the 8 modes with the largest shares of the heat on this mesh of 1,458 wavevectors, each with its number of equivalent wavevectors, its frequency, speed and lifetime, and their joint share: branch 2 at q = (0, 0, 1/9), ×2, 8 cm⁻¹, 1.8 km/s, 130 ps, 8.0%; branch 3 at q = (1/9, 0, 0), ×2, 23 cm⁻¹, 4.1 km/s, 7.7 ps, 3.3%; branch 3 at q = (1/9, 0, 1/9), ×4, 26 cm⁻¹, 3.8 km/s, 5.9 ps, 3.3%; branch 2 at q = (1/9, 1/9, 1/9), ×8, 16 cm⁻¹, 1.8 km/s, 14 ps, 3.1%; branch 3 at q = (0, 0, 1/9), ×2, 14 cm⁻¹, 3.0 km/s, 14 ps, 2.4%; branch 2 at q = (1/9, 1/9, 0), ×4, 14 cm⁻¹, 1.7 km/s, 19 ps, 2.3%; branch 1 at q = (0, 0, 1/9), ×2, 8 cm⁻¹, 1.7 km/s, 41 ps, 2.3%; branch 2 at q = (1/9, 0, 1/9), ×4, 14 cm⁻¹, 1.9 km/s, 15 ps, 2.2%. The modes nearest Γ also stand for the longer waves that the mesh misses, so their shares, and those of the lowest frequencies, depend on the mesh. The four-phonon rates are sampled at random, so the lifetime and share of a mode that is scattered mostly that way can be far off.", "It would be 47% higher without four-phonon scattering, the same with one isotope of each element, and the same by relaxation times, which treat every collision as resisting the flow. Tunnelling between modes gives 43% of it, or 0.17 W/(m K), which is left out of the shares of the heat above. Our own correction for the longest sound waves, which phono3py's mesh samples poorly, gives 9% of the conductivity. In grains of 100 nm, whose walls scatter every phonon, it is 0.36 W/(m K), or 90% as much. Of the heat in those grains, tunnelling aside, half is carried below 26 cm⁻¹ and nine tenths below 162, and the lowest three branches carry 71%. With the bulk crystal's tunnelling, the conductivity within such a grain is 0.46 W/(m K) along a, 0.30 along b and 0.31 along c. Tunnelling isn't calculated again for the mean values without four-phonon scattering, with one isotope of each element and in grains, but is held at 0.17 W/(m K).", "By the fitted force constants, the lowest optical mode at Γ is 46 cm⁻¹, with 76% of its kinetic energy on Ag and 20% on Ba; and the lowest mode of the waves that double the cell, at the zone-boundary point q = (0, 0, 1), is 35 cm⁻¹, with 89% of its kinetic energy on Ag. Under 40 cm⁻¹ the fit can be off by tens of cm⁻¹, and can hide a weak instability.", "At 600 K its phonons are strongly damped. Heat then also shifts their frequencies, which is left out, and can change the value by a third or more.", "A separate calculation of its harmonic spectrum, by frozen waves, found no imaginary mode at its own wavevectors."]}, "run_times": {"this_property": ["Drawing of randomly displaced supercells: 2 s on 4 vCPUs (AMD EPYC).", "r²SCAN single point, 102 runs: from 8 s (40 atoms, 2×2×2 k-mesh) to 27 s (40 atoms, 12 k-points) on 16 vCPUs, summing to 23 min.", "r²SCAN single point, 80 runs: from 12 s (24 atoms, 12 k-points) to 43 s (32 atoms, 9 k-points) on 4 vCPUs (AMD EPYC), summing to 31 min.", "r²SCAN DFPT permittivity and Born charges with their ground state (8 atoms, 5×5×5 k-mesh, further k-points of its own for the field's response): 17 s on 16 vCPUs (AMD EPYC).", "phono3py and FourPhonon, phonon Boltzmann transport with three-phonon scattering and randomly sampled four-phonon processes, after a fit of force constants to given forces (8 atoms, 1,458 three-phonon q-points): 4.9 min on 16 vCPUs (AMD EPYC).", "Together these used 9.6 vCPU-hours."]}}